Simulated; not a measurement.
{"formula": "W2Ni6Ru", "space_group": "C2/m", "property": "optical response and colour of a metal", "method": {"name": "r²SCAN", "program": "dft", "known_error": "In our tests on 21 metals, its reflectance near 633 nm missed the measured one by 4 percentage points in the median, but by 19 to 28 in copper, TiN and AuAl₂, and in an earlier test by 38 in VN."}, "notes": ["The spectrum is that of independent particles, without local fields or spin–orbit coupling. The free electrons' damping isn't calculated, but taken as 0.1 eV. The transitions between bands are smeared by 0.1 eV, and their lifetimes, which would smooth peaks and dips, are left out.", "A reflectance is a flat surface's at normal incidence, and the colour is that of its mirror reflection in daylight. They and ε are means over polarisations. The film is free-standing and has that mean ε, and the sunlight is AM1.5G. The sphere is far smaller than the wavelength, and a value for a range is a mean over photon energy.", "The lowest plasmon is taken as the first energy at which ε₁ rises through zero with an ε₂ under 2, or under 5 if that zero is sharp. The strongest peak of energy loss can lie far higher. Over 8 eV ε₁ often grazes zero, so the plasmon can be many eV wide, and another zero could have counted. Its energy hasn't been tested against measurement."], "structure": {"cell": {"a": 10.818, "b": 3.628, "c": 5.777, "beta": 108.2}, "sites": [["W", "4i", 0.4385, 0, 0.6731], ["Ni", "4i", 0.1111, 0, 0.6653], ["Ni", "4i", 0.225, 0, 0.3378], ["Ni", "4i", 0.3298, 0, 0.0013], ["Ru", "2a", 0, 0, 0]], "relaxed_in": "r²SCAN", "starting_structure": "a calculated one from the Alexandria database"}, "values": {"unscreened_plasma_energy_of_free_electrons_eV": 3.33, "least_unscreened_plasma_energy_over_polarisations_eV": 2.98, "polarisation_of_plasmon_and_onset": "in the direction in which the crystal conducts best", "lowest_plasmon_eV": 23.88, "interband_onset_eV": null, "reflectance_percent": {"450 nm": 63, "550 nm": 64, "633 nm": 63, "650 nm": 63}, "permittivity_at_633_nm": {"ε1": 1.7, "ε2": 39}, "interband_ε2": {"0.5 eV": 103, "0.75 eV": 72, "1 eV": 61, "1.25 eV": 48, "1.5 eV": 43, "2 eV": 39, "3 eV": 25, "5 eV": 8.7}, "colour_CIELAB": {"L*": 84, "a*": -1, "b*": 1, "C*": 1}, "sunlight_absorbed_by_an_opaque_piece_percent": 34, "daylight_through_a_10_nm_film_percent": 11, "width_of_hyperbolic_range_eV": 0.0, "absorption_of_a_small_sphere_in_water_um2_per_um3": {"400 to 700 nm": 8.5, "700 to 1350 nm": 3.1}, "mean_interband_ε2_from_800_to_2500_nm": 62}, "ground_state": {"method": "r²SCAN", "program": "dft", "energy_above_hull_meV_per_atom": 80, "magnetic_order": "none"}, "notes_on_the_results": {"notes": ["The free electrons' plasma energy is 3.33 eV (3.8 at 34° from a, 3.2 along b and 3.0 at 52° from c). The plasmon is given for light polarised in the direction in which the crystal conducts best. That polarisation's ε₁ first rises through zero at 12.05 eV, but with an ε₂ of 2.2 that is too damped to count as a plasmon. With such a loss a zero counts only if its width is under a fifth of its energy, and this one's width is 8.53 eV. The lowest zero that is sharp, or has little loss, is the plasmon at 23.88 eV.", "For light polarised in the direction in which the crystal conducts best, the ε₂ of the transitions between bands is already over 1 at 0.3 eV, the lowest energy that is looked at, so no onset is given. A clear window, in which it stays under 1 just above the plasmon, is looked for only where the plasmon lies under 5 eV.", "At 633 nm, by axis, ε is −4.4 + 38i at 13° from c, 2.6 + 41i along b and 6.8 + 40i at 31° from a. Depending on the polarisation, the reflectance runs from 62 to 64%, a contrast of 2 points.", "The absorption of a small sphere of it in water has no strong, clear peak between 0.5 and 5 eV, but rises to 56 μm² per μm³ by 5 eV. The sphere's plasmon needs ε₁ near −3.5 and a small ε₂.", "From 0.43 eV to 2.19 eV, ε₁ is negative for one polarisation and positive for another. But to count as hyperbolic it has to be larger in size than ε₂ in both, and no such range is 0.05 eV wide. Within that stretch it comes nearest at 1.20 eV, where ε is −18 + 50i at 33° from a and 12 + 48i along b."]}, "run_times": {"this_property": ["r²SCAN single point with independent-particle optics (9 atoms, 576 k-points, 159 bands, k·p interpolation between the k-points): 2.3 min on 4 vCPUs (AMD EPYC)."]}}